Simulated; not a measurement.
{"formula": "MgPuBr6", "space_group": "P-31m", "property": "electric field gradients and quadrupole couplings", "method": {"name": "r²SCAN+rVV10", "program": "dft", "known_error": "In our tests on 74 crystals, none a known magnet or with a U, 83 quadrupole couplings lay typically 10% from the measured ones, but small ones can be far off, and in four salts with nearly degenerate d orbitals Fe's Mössbauer splittings were mostly 1.6 to 3 times too large."}, "notes": ["The gradients are for atoms at rest. Vzz is the tensor's principal value of largest size. A coupling is the size of eQVzz/h, for the isotope's tabulated quadrupole moment Q (Stone, IAEA, INDC(NDS)-0833, 2021).", "Spin–orbit coupling is left out, which can move the gradients at and beside Pu. In our tests it moved some heavy elements' by next to nothing, and Bi's in Bi₂Se₃ by over half.", "The gradients are those of the magnetic state, whose order, uneven filling of the orbitals or slight distortion can give a site a gradient or an asymmetry that the structure's symmetry forbids. Where it makes a site's atoms differ, the largest is given. An NQR line leaves out the hyperfine field of that order, which would split it.", "The remaining notes are on the crystal's structure and ground state.", "A partly filled 5f shell has several states in r²SCAN, and a calculation can end in one that is up to 0.1 eV per atom above the lowest, with another gap and another ranking of the magnetic orders.", "r²SCAN puts the filled 5f levels of plutonium too high and the empty ones too low, so the real gap may be much wider than r²SCAN's, as it was by 1.5 to 2 eV in our tests of three dioxides.", "r²SCAN+rVV10 can choose the wrong magnetic order, or give one to a crystal that really has none."], "caution": "The crystal's structure or ground state is in some doubt; see the notes after the results.", "values": {"sites": {"Mg": {"Vzz_1e21_V_per_m2": -0.42, "asymmetry": 0.0, "isotope": "25Mg", "quadrupole_coupling_size_MHz": 2.02, "highest_NQR_line_MHz": 0.606}, "Pu": {"Vzz_1e21_V_per_m2": null}, "Br": {"Vzz_1e21_V_per_m2": -15.3, "asymmetry": 0.72, "Vzz_axis": "at right angles to c", "isotope": "79Br", "quadrupole_coupling_size_MHz": 114, "highest_NQR_line_MHz": 61.7}}}, "structure": {"cell": {"a": 6.624, "c": 6.872}, "sites": [["Mg", "1a", 0, 0, 0], ["Pu", "1b", 0, 0, 0.5], ["Br", "6k", 0.3182, 0, 0.2397]], "relaxed_in": "r²SCAN+rVV10", "starting_structure": "a calculated one from the Alexandria database"}, "ground_state": {"method": "r²SCAN+rVV10", "program": "dft", "energy_above_hull_meV_per_atom": 48, "magnetic_order": "antiferromagnetic", "kind_of_order_is_decided_in_this_method": false}, "notes_on_the_results": {"notes": ["In 10²¹ V/m², Vzz comes out as −40.0 (asymmetry 0.00) at Pu. That isn't given as a value, since the f shell may be partly filled, and this calculation can't be relied on for which of its orbitals are filled.", "By Löwdin's projections, Br's p orbital along the axis of Vzz holds 1.86 electrons, and the two across it 1.75 each on average. These counts move charge from anions to cations, so they compare only between sites with like neighbours, and to about 0.03 electron. In our tests an imbalance of under 0.2 electron followed the gradient poorly.", "The remaining notes are on the crystal's structure and ground state.", "The crystal's relaxation began in space group C2/m with 8 atoms in the primitive cell, and ended within 0.03 Å of the higher symmetry of space group P-31m.", "The ground state's moments on plutonium are the spins alone, without the orbital moments that spin–orbit coupling brings. The real moments on plutonium, and their order, may be quite different, or they may vanish.", "The magnetic order is undecided, since the states that were compared may fill their orbitals differently."]}, "run_times": {"this_property": ["r²SCAN+rVV10 single point with electric field gradients (16 atoms, 72 k-points, spin-polarised): 4.1 min on 16 vCPUs (Intel Xeon).", "r²SCAN+rVV10 single point (16 atoms, 72 k-points, spin-polarised): 5.5 min on 16 vCPUs (Intel Xeon).", "Together these used 2.6 vCPU-hours."]}}